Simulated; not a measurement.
{"formula": "Be2B", "space_group": "Fm-3m", "property": "relaxed structure and ground state", "method": {"name": "AM05", "program": "VASP 6.6.1", "in_general": "The crystal is relaxed with density functional theory in VASP, a plane-wave PAW code, using AM05, a GGA functional, with spin. DFT starts from a learned potential's guess (PET-MAD or PET-OMat) where that lies near the starting structure, and from the starting structure too where the guess goes far. A few collinear magnetic orders are tried wherever a moment survives, and the relaxation keeps the starting symmetry unless such an order lowers it. All this is at 0 K, for perfectly ordered crystals, without zero-point energy, spin–orbit coupling, a Hubbard U or long-range dispersion forces. VASP gives the energies, forces and stresses, and our own optimiser moves the atoms and the cell, with the stress corrected for the finite cutoff."}, "structure": {"cell": {"a": 4.555}, "sites": [["Be", "8c", 0.25, 0.25, 0.25], ["B", "4a", 0, 0, 0]], "relaxed_in": "AM05", "starting_structure": "a measured one from the Crystallography Open Database", "before_relaxation": {"space_group": "Fm-3m", "cell": {"a": 4.67}, "sites": [["Be", "8c", 0.25, 0.25, 0.25], ["B", "4a", 0, 0, 0]]}}, "values": {"volume_Å3_per_atom": 7.87, "density_g_per_cm3": 2.03, "formation_energy_eV_per_atom": 0.082, "band_gap_eV": 0.0, "magnetic_order": "none"}, "measured": ["Measured at an unlisted temperature: a = 4.670 Å (Wyckoff, Crystal Structures, volume 1, 1963; COD 9009052). The relaxed volume is 7.2% smaller."], "notes_on_the_results": {"notes": ["Relaxed Be₂B: space group Fm-3m, 3 atoms in the primitive cell, 7.87 Å³ per atom, 2.03 g/cm³", "Neighbours: Be has 4 B at 1.97 Å and 6 Be at 2.28 Å [BeB₄ tetrahedron]. B has 8 Be at 1.97 Å [BBe₈ cube].", "Formation energy: 0.082 eV per atom, from hcp Be (space group P6_3/mmc) and α-rhombohedral B (space group R-3m).", "Magnetism: no moments survive from a start with parallel spins.", "Band gap (AM05): none, so it is a metal. The density of states at the Fermi level, averaged over about 0.1 eV, is 0.25 per eV per atom."]}, "run_times": {"this_calculation": ["VASP, AM05 single point (3 atoms, 6×6×6 k-mesh, spin-polarised, light settings): 4 s on 16 vCPUs (Intel Xeon).", "The learned potential PET-OMat, finite-difference Hessian to precondition DFT's relaxation, 2 runs (3 atoms): 9 s each on 4 vCPUs (AMD EPYC).", "VASP, AM05 relaxation, 2 runs (3 atoms, 3 steps): 12 s (9×9×9 k-mesh) and 15 s (17×17×17 k-mesh) on 16 vCPUs.", "VASP, AM05 single point with band energies (3 atoms, 12×12×12 k-mesh, bands at 145 k-points): 7 s on 16 vCPUs (Intel Xeon).", "Together these used 11 vCPU-minutes."]}}